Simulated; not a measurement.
{"formula": "BiCuOSe", "space_group": "P4/nmm", "property": "sound speeds, the Debye temperature, and rough estimates of the thermal conductivity", "method": {"name": "Christoffel's equation for sound, starting from the crystal as relaxed in SCAN", "program": "VASP 6.6.1", "run_in": "SCAN", "by_quantity": ["Debye temperature, longitudinal speed of sound, transverse speed of sound: SCAN, from the elastic constants"], "in_general": "The elastic constants, from strained cells in the ground state's own method, give the speeds and the Debye temperature. Cahill's model gives the conductivity of a glass, and Slack's formula a rough one for the crystal, with no scattering calculated and the anharmonicity guessed from Poisson's ratio. In our test on 51 measured crystals, with r²SCAN's elastic constants, Slack's was typically off by a factor of 2.6, either way. The ground state's own program gives the stresses. Our own scripts fit the elastic constants to them, and apply the published formulas."}, "values": {"longitudinal_sound_speed_of_a_polycrystal_in_km/s": 3.8, "shear_sound_speed_of_a_polycrystal_in_km/s": 1.92, "Debye_mean_of_the_sound_speeds_in_km/s": 2.14, "highest_sound_speed_in_any_direction_in_km/s": 4.12, "lowest_sound_speed_in_any_direction_in_km/s": 1.74, "acoustic_impedance_of_a_polycrystal_in_MRayl": 33.6, "Debye_temperature_from_the_elastic_constants_in_K": 246, "least_lattice_thermal_conductivity_at_300_K_by_Cahill's_model_in_W/(m_K)": 0.6, "lattice_thermal_conductivity_at_300_K_by_Slack's_formula_in_W/(m_K)": 2.3}, "structure": {"origin_choice": 2, "cell": {"a": 3.907, "c": 9.036}, "sites": [["Bi", "2c", 0.25, 0.25, 0.3603], ["Cu", "2a", 0.75, 0.25, 0], ["O", "2b", 0.75, 0.25, 0.5], ["Se", "2c", 0.25, 0.25, 0.829]], "relaxed_in": "SCAN", "starting_structure": "a calculated one from the Materials Project"}, "notes_on_the_results": {"notes": ["Sound, from the elastic constants by VASP's SCAN: in a polycrystal 3.80 km/s lengthwise and 1.92 in shear, from a bulk modulus of 83.9 GPa, a shear modulus of 32.7 GPa and a density of 8.85 g/cm³. Its acoustic impedance is 33.6 MRayl.", "The three waves' speeds in km/s are 4.12, 2.20 and 1.74 along a; 3.37, 1.74 and 1.74 along c. Over all directions they range from 1.74 to 4.12.", "Debye temperature: 246 K, from a mean speed of 2.14 km/s, which is over the single crystal's directions and weights the slowest waves most.", "Cahill's model gives 0.60 W/(m K) at 300 K for the conductivity that its lattice would have as a glass, which is roughly the least that it could have.", "Slack's formula gives 2.3 W/(m K) at 300 K, for 8 atoms in the primitive cell and a Grüneisen parameter of 1.96, which is only guessed from Poisson's ratio, 0.33. No scattering of phonons was calculated."]}, "run_times": {"this_calculation": ["The learned potential PET-OMat, finite-difference Hessian to precondition DFT's relaxation, 4 runs (8 atoms): 8 to 9 s each on 4 vCPUs (AMD EPYC), summing to 34 s.", "VASP, SCAN relaxation in a fixed cell for the elastic constants, 4 runs (8 atoms, 2,312 k-points): from 13 min (3 steps) to 35 min (5 steps) on 32 vCPUs (Intel Xeon), summing to 94 min.", "Together these used 50 vCPU-hours."]}}